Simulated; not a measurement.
{"formula": "Ti5Sb3S", "space_group": "P6_3/mcm", "property": "electric field gradients and quadrupole couplings", "method": {"name": "r²SCAN", "program": "dft", "known_error": "In our tests on 74 crystals, 83 quadrupole couplings of various elements lay typically 10% from the measured ones, and within 25% four times in five, though small ones can be far off."}, "notes": ["The gradients are for atoms at rest. Vzz is the tensor's principal value of largest size. A coupling is the size of eQVzz/h, for the isotope's tabulated quadrupole moment Q (Stone, IAEA, INDC(NDS)-0833, 2021). A site's number counts its element's sites in the structure's order.", "Spin–orbit coupling is left out, which can move the gradients at and beside Sb. In our tests it moved some heavy elements' by next to nothing, and Bi's in Bi₂Se₃ by over half."], "caution": "Some of these results are doubtful; see the notes after them.", "values": {"sites": {"Ti1": {"Vzz_1e21_V_per_m2": -2.43, "asymmetry": 0.0, "isotope": "49Ti", "quadrupole_coupling_size_MHz": 14.5, "highest_NQR_line_MHz": 3.11}, "Ti2": {"Vzz_1e21_V_per_m2": 3.13, "asymmetry": 0.09, "isotope": "49Ti", "quadrupole_coupling_size_MHz": 18.7, "highest_NQR_line_MHz": 4.0}, "Sb": {"Vzz_1e21_V_per_m2": 17.9, "asymmetry": 0.35, "Vzz_axis": "along c", "isotope": "121Sb", "quadrupole_coupling_size_MHz": 234, "highest_NQR_line_MHz": 68.7}, "S": {"Vzz_1e21_V_per_m2": -1.9, "asymmetry": 0.0, "isotope": "33S", "quadrupole_coupling_size_MHz": 3.19, "highest_NQR_line_MHz": 1.59}}}, "structure": {"cell": {"a": 7.985, "c": 5.814}, "sites": [["Ti", "4d", "1/3", "2/3", 0], ["Ti", "6g", 0.2454, 0, 0.25], ["Sb", "6g", 0.5988, 0, 0.25], ["S", "2b", 0, 0, 0]], "relaxed_in": "r²SCAN", "starting_structure": "a guess, made by putting other elements into another crystal's structure, and relaxing or resizing it with learned potentials"}, "ground_state": {"method": "r²SCAN", "program": "dft", "energy_above_hull_meV_per_atom": 49, "magnetic_order": "none"}, "notes_on_the_results": {"notes": ["By Löwdin's projections, Sb's p orbital along the axis of Vzz holds 1.19 electrons, and the two across it 1.30 each on average. These counts move charge from anions to cations, so they compare only between sites with like neighbours, and to about 0.03 electron. In our tests an imbalance of under 0.2 electron followed the gradient poorly.", "At Ti1, Ti2 and S, a coarser mesh of k-points may change the gradient by up to a quarter, or by 0.04 × 10²¹ V/m² where it is small."]}, "run_times": {"this_property": ["r²SCAN single point with electric field gradients, 2 runs (18 atoms): 8 s (441 k-points) and 24 s (704 k-points) on 16 vCPUs.", "r²SCAN single point (18 atoms, 441 k-points): 25 s on 16 vCPUs (Intel Xeon).", "Together these used 15 vCPU-minutes."]}}